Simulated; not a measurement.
{"formula": "Bi12SiO20", "space_group": "I23", "property": "phonon spectrum", "method": {"name": "harmonic phonons by finite displacements in r²SCAN", "program": "The DFT code for the forces and phonopy 4.13 for the interpolation, with our own scripts for the force constants and sums", "known_error": "In our tests of r²SCAN on insulators without moments, the highest optical frequency at Γ, without any longitudinal shift, was typically 1.3% from the measured one (91 crystals) and the entropy at 298 K 1.2% (62), with nine in ten within about 6 and 4%, but one soft polar mode was 30% too low."}, "notes": ["The force constants are from frozen waves at 3 distinct wavevectors, on a superlattice that is at least 17 Å across.", "The LO–TO splitting is from Born charges and ε∞ found by perturbation theory with r²SCAN.", "The optical frequencies at Γ are without the shift of the longitudinal modes.", "The sums over the modes are given whether or not the crystal survives to each temperature, and leave out anharmonicity and thermal expansion.", "An instability between the calculated wavevectors could be missed, as could a weak one to a uniform strain.", "The Debye temperature is that of a Debye spectrum with the same mean frequency, and can lie far from the usual one, which rests on the sound waves.", "The dispersion's lines are in the reciprocal axes of the conventional cell, and run from Γ up to the wave that doubles the primitive cell. A point with * is interpolated, which is least sure for the lowest branches, and can make a real mode imaginary. At ζ = 0 the longitudinal modes have their shift for that direction. Only the lowest and the highest modes are listed, and … stands for the rest.", "The vibrations are calculated without spin–orbit coupling, which can shift them with such heavy atoms.", "The remaining notes are on the crystal's structure and ground state.", "A crystal with this formula and space group has been made, but this one began from another, predicted structure, and needn't have the same arrangement of atoms.", "With spin–orbit coupling a gap in r²SCAN is usually too narrow, so it needn't be nearer the real one than the gap without."], "caution": "The crystal's structure or ground state is in some doubt; see the notes after the results.", "values": {"has_imaginary_modes": false, "highest_frequency_cm-1": 882, "optical_frequencies_at_gamma_cm-1": [33, 33, 33, 49, 50, 50, 50, 65, 65, 72, 72, 72, 87, 87, 92, 92, 92, 98, 105, 105, 105, 111, 111, 111, 119, 119, 119, 125, 125, 125, 137, 137, 145, 145, 145, 159, 167, 167, 167, 171, 193, 193, 193, 226, 226, 226, 240, 240, 240, 246, 246, 321, 321, 321, 325, 325, 352, 364, 364, 370, 370, 370, 389, 389, 389, 404, 404, 404, 413, 436, 436, 436, 457, 457, 487, 487, 487, 489, 489, 489, 509, 509, 509, 528, 560, 560, 560, 587, 587, 587, 601, 601, 835, 863, 863, 863], "highest_longitudinal_frequency_at_gamma_cm-1": 882, "frequencies_at_zone_boundary_cm-1": {"N": [26, 32, 33, 37, 39, 43, 46, 48, 51, 54, 60, 66, 77, 78, 78, 81, 84, 84, 86, 88, 96, 98, 103, 106, 109, 110, 116, 117, 121, 124, 127, 129, 132, 137, 138, 139, 141, 147, 151, 157, 160, 168, 171, 188, 202, 206, 208, 210, 235, 238, 246, 248, 255, 266, 313, 326, 328, 337, 352, 356, 358, 365, 368, 368, 380, 380, 385, 388, 410, 412, 420, 422, 429, 434, 441, 451, 465, 468, 475, 484, 490, 503, 504, 517, 521, 547, 549, 562, 565, 569, 580, 580, 585, 602, 606, 835, 864, 866, 877], "H": [28, 28, 28, 38, 38, 38, 52, 52, 63, 63, 63, 70, 70, 70, 78, 78, 78, 84, 91, 91, 91, 96, 96, 119, 119, 120, 120, 120, 120, 124, 124, 124, 127, 127, 127, 139, 139, 139, 154, 154, 154, 156, 190, 190, 190, 210, 210, 223, 223, 223, 255, 259, 259, 259, 325, 325, 325, 327, 327, 345, 345, 345, 388, 388, 390, 390, 390, 400, 407, 407, 407, 430, 430, 430, 439, 454, 454, 454, 485, 485, 485, 485, 485, 543, 543, 543, 553, 553, 553, 580, 580, 582, 582, 582, 628, 835, 869, 869, 869]}, "dispersion_cm-1": {"(ζ, 0, 0)": {"ζ = 0": [0, 0, 0, 33, 33, 49, 49, 50, 50, 50, 65, 65, 72, 72, 74, 87, 87, 92, 92, 92, 98, 105, 105, 106, "…", 600, 601, 601, 835, 863, 863, 882], "ζ = 1/2*": [19, 27, 34, 41, 42, 44, 46, 48, 50, 51, 60, 65, 73, 75, 78, "…", 616, 835, 864, 868, 876], "ζ = 1": [28, 28, 28, 38, 38, 38, 52, 52, 63, 63, 63, 70, 70, 70, 79, 79, 79, 84, 91, 91, 91, 96, 96, 119, 119, 120, 120, 120, 120, 124, 124, 124, 127, 127, 127, 139, 139, 139, "…", 580, 580, 582, 582, 582, 628, 835, 869, 869, 869]}, "(ζ, ζ, 0)": {"ζ = 0": [0, 0, 0, 33, 33, 49, 49, 50, 50, 50, 65, 65, 72, 72, 74, 87, 87, 92, 92, 92, 98, 105, 105, 106, "…", 600, 601, 601, 835, 863, 863, 882], "ζ = 1/4*": [16, 19, 32, 33, 40, 45, 47, 49, 50, 51, 58, 62, 74, 76, 78, "…", 605, 835, 863, 866, 879], "ζ = 1/2": [26, 32, 33, 37, 39, 43, 46, 48, 51, 54, 60, 66, 77, 78, 78, "…", 606, 835, 864, 866, 877]}, "(ζ, ζ, ζ)": {"ζ = 0": [0, 0, 0, 33, 33, 49, 49, 50, 50, 50, 65, 65, 72, 72, 74, 87, 87, 92, 92, 92, 98, 105, 105, 106, "…", 600, 601, 601, 835, 863, 863, 882], "ζ = 1/2*": [16, 33, 33, 33, 37, 47, 47, 47, 61, 61, 61, 62, 76, 77, 82, 82, 82, 87, 87, 87, 99, 99, 99, 109, 110, 110, 110, 117, 122, 122, 122, "…", 574, 574, 574, 580, 594, 594, 594, 835, 869, 869, 869], "ζ = 1": [28, 28, 28, 38, 38, 38, 52, 52, 63, 63, 63, 70, 70, 70, 79, 79, 79, 84, 91, 91, 91, 96, 96, 119, 119, 120, 120, 120, 120, 124, 124, 124, 127, 127, 127, 139, 139, 139, "…", 580, 580, 582, 582, 582, 628, 835, 869, 869, 869]}}, "density_of_states": {"bin_width_cm-1": 50, "percent_of_modes": [8, 14, 17, 7, 7, 3, 5, 9, 7, 7, 4, 7, 1, 0, 0, 0, 1, 3]}, "mean_frequency_cm-1": 290, "mean_frequency_by_element_cm-1": {"Bi": 107, "Si": 561, "O": 387}, "debye_temperature_of_the_mean_frequency_K": 557, "widest_gap_cm-1": 207, "branch_groups": [{"branches": 54, "range_cm-1": [0, 266], "kinetic_energy_percent": {"Bi": 64, "O": 35}}, {"branches": 41, "range_cm-1": [313, 628], "kinetic_energy_percent": {"O": 94}}, {"branches": 1, "range_cm-1": [835, 835], "kinetic_energy_percent": {"O": 100}}, {"branches": 3, "range_cm-1": [863, 882], "kinetic_energy_percent": {"O": 58, "Si": 42}}], "zero_point_energy_meV_per_atom": 54.0, "vibrational_free_energy_meV_per_atom": {"50 K": 53, "100 K": 49, "200 K": 34, "298 K": 9, "600 K": -103, "1000 K": -309}, "vibrational_entropy_J_per_K_mol_atoms": {"50 K": 4.1, "100 K": 10.1, "200 K": 19.9, "298 K": 27.5, "600 K": 43.0, "1000 K": 55.3}, "isochoric_heat_capacity_J_per_K_mol_atoms": {"50 K": 6.2, "100 K": 11.2, "200 K": 17.3, "298 K": 20.4, "600 K": 23.5, "1000 K": 24.4}, "isochoric_specific_heat_at_298_K_J_per_g_K": 0.236, "mean_on_site_force_constant_N_per_m": {"Bi": 225, "Si": 662, "O": 171}, "rms_displacement_along_one_axis_at_298_K_Å": {"Bi": 0.103, "Si": 0.084, "O": 0.112}, "rms_displacement_along_one_axis_at_0_K_Å": {"Bi": 0.034, "Si": 0.043, "O": 0.062}}, "measured": ["Measured: highest zone-centre phonon 822 cm⁻¹ (90 K, infrared reflectivity)."], "structure": {"cell": {"a": 10.3}, "sites": [["Bi", "24f", 0.05, 0.1791, 0.3258], ["Si", "2a", 0, 0, 0], ["O", "8c", 0.092, 0.092, 0.092], ["O", "8c", 0.2388, 0.2388, 0.2388], ["O", "24f", 0.0081, 0.3665, 0.2525]], "relaxed_in": "r²SCAN", "starting_structure": "a calculated one from the Open Quantum Materials Database"}, "ground_state": {"method": "r²SCAN", "program": "dft", "energy_above_hull_meV_per_atom": 16, "magnetic_order": "none"}, "notes_on_the_results": {"notes": ["The zone's boundary is listed only where a wave doubles the cell. The softest mode there has 95% of its kinetic energy on Bi, and moves the atoms mostly across the wavevector. Bi moves furthest.", "The remaining notes are on the crystal's structure and ground state.", "The crystal lies 16 meV per atom above another structure of this formula, a measured one (COD 1533225) in space group I23 too but with its atoms arranged differently.", "The ground state's band edges weren't searched for again with spin–orbit coupling, so its gap with that may be too wide.", "Without spin–orbit coupling, a wide gap in r²SCAN of an oxide of Bi is typically within about 10% of the measured edge of absorption."]}, "run_times": {"this_property": ["r²SCAN single point (33 atoms, 32 k-points): 37 s on 4 vCPUs (AMD EPYC).", "r²SCAN single point, 77 runs: from 23 s (33 atoms, 32 k-points) to 1.8 min (66 atoms, 16 k-points) on 16 vCPUs (AMD EPYC), summing to 79 min.", "r²SCAN DFPT permittivity and Born charges with their ground state (33 atoms, 3×3×3 k-mesh, further k-points of its own for the field's response): 42 s on 16 vCPUs (AMD EPYC).", "phonopy, phonon spectrum and thermal properties from given force constants (33 atoms): 10 s on 4 vCPUs (Intel Xeon).", "phonopy, phonon density of states from given force constants (33 atoms): 2 s on 4 vCPUs (Intel Xeon).", "phonopy, phonon dispersion from given force constants (33 atoms): 3 s on 4 vCPUs (Intel Xeon).", "Together these used 21 vCPU-hours."]}}